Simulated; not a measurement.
{"formula": "Ba2NbN3", "space_group": "Cmce", "property": "phonon spectrum", "method": {"name": "harmonic phonons by finite displacements in r²SCAN", "program": "Our DFT code for the forces and phonopy 4.13 for the interpolation, with our own scripts for the force constants and sums", "known_error": "In our tests of r²SCAN, 11 of 136 crystals with a measured structure had an imaginary mode, and in 7 crystals whose lowest mode was at 20i to 73i cm⁻¹, VASP's lay within 9 cm⁻¹ of it."}, "notes": ["The force constants are from frozen waves at 6 distinct wavevectors, on a superlattice that is at least 12 Å across.", "The LO–TO splitting is from Born charges and ε∞ found by perturbation theory in our DFT code with r²SCAN.", "The zone's boundary is listed only where a wave doubles the cell.", "The dispersion's lines are in the reciprocal axes of the conventional cell, and run from Γ up to the wave that doubles the primitive cell. A point with * is interpolated, which is least sure for the lowest branches, and can make a real mode imaginary. At ζ = 0 the longitudinal modes have their shift for that direction.", "A negative frequency is an imaginary one.", "Wavevectors q are in the reciprocal axes of the conventional cell. After ≡ comes the shortest equivalent one.", "The remaining notes are on the crystal's structure and ground state.", "The gap in r²SCAN is typically 20 to 30% too narrow, by our tests."], "caution": "Some of these results are doubtful; see the notes after them.", "values": {"has_imaginary_modes": true, "most_imaginary_frequency_cm-1": -78, "most_imaginary_at": "Γ", "highest_frequency_cm-1": 929, "optical_frequencies_at_gamma_cm-1": [-78, -60, 20, 25, 40, 46, 50, 55, 59, 65, 71, 73, 79, 79, 86, 97, 99, 102, 108, 110, 111, 112, 115, 117, 122, 131, 148, 156, 156, 159, 161, 176, 176, 185, 194, 200, 201, 220, 229, 255, 263, 268, 280, 293, 311, 314, 319, 323, 336, 340, 360, 374, 393, 400, 404, 417, 428, 635, 652, 652, 660, 668, 712, 712, 737, 774, 785, 920, 929], "frequencies_at_zone_boundary_cm-1": {"q = (0, 0, 1/2)": [-71, -71, 19, 19, 28, 28, 39, 39, 50, 50, 58, 58, 67, 67, 83, 83, 89, 89, 90, 90, 99, 99, 103, 103, 108, 108, 125, 125, 140, 140, 161, 161, 171, 171, 181, 181, 198, 198, 201, 201, 221, 221, 261, 261, 273, 273, 302, 302, 317, 317, 339, 339, 347, 347, 383, 383, 402, 402, 424, 424, 644, 644, 658, 658, 712, 712, 750, 750, 782, 782, 929, 929], "q = (1, 0, 0) ≡ (0, 1, 0)": [-63, -55, -26, -21, 50, 51, 56, 66, 66, 74, 74, 75, 77, 78, 85, 88, 91, 93, 93, 93, 96, 107, 109, 114, 115, 115, 117, 130, 132, 134, 153, 157, 157, 165, 171, 176, 178, 183, 198, 198, 215, 227, 252, 254, 257, 274, 294, 302, 304, 322, 337, 343, 349, 351, 377, 378, 398, 405, 409, 436, 655, 656, 671, 674, 696, 712, 712, 730, 790, 791, 920, 926], "q = (1, 0, 1/2) ≡ (0, 1, 1/2)": [-60, -60, -21, -21, 59, 59, 60, 60, 71, 71, 81, 81, 84, 84, 88, 88, 91, 91, 92, 92, 96, 96, 99, 99, 116, 116, 118, 118, 133, 133, 160, 160, 163, 163, 170, 170, 189, 189, 202, 202, 212, 212, 253, 253, 266, 266, 299, 299, 313, 313, 336, 336, 352, 352, 378, 378, 402, 402, 423, 423, 658, 658, 669, 669, 712, 712, 715, 715, 791, 791, 924, 924], "q = (1/2, 1/2, 1/2)": [44, 44, 51, 51, 59, 59, 65, 65, 74, 74, 74, 74, 77, 77, 86, 86, 95, 95, 102, 102, 104, 104, 108, 108, 128, 128, 131, 131, 146, 146, 147, 147, 182, 182, 185, 185, 234, 234, 237, 237, 241, 241, 247, 247, 262, 262, 264, 264, 321, 321, 339, 339, 351, 351, 367, 367, 425, 425, 428, 428, 647, 647, 659, 659, 688, 688, 694, 694, 882, 882, 882, 882], "q = (1/2, 1/2, 0)": [47, 47, 54, 54, 57, 57, 62, 62, 70, 70, 76, 76, 82, 82, 86, 86, 92, 92, 98, 98, 105, 105, 111, 111, 127, 127, 133, 133, 148, 148, 148, 148, 175, 175, 193, 193, 230, 230, 237, 237, 240, 240, 248, 248, 255, 255, 274, 274, 319, 319, 331, 331, 355, 355, 372, 372, 417, 417, 433, 433, 644, 644, 662, 662, 686, 686, 696, 696, 880, 880, 884, 884]}, "dispersion_cm-1": {"(ζ, 0, 0)": {"ζ = 0": [-78, -60, 0, 0, 0, 25, 40, 46, 50, 55, 59, 64, 65, 71, 79, 79, 86, 97, 99, 102, 108, 110, 111, 112, 115, 117, 122, 131, 132, 148, 156, 159, 159, 161, 176, 176, 185, 194, 200, 201, 220, 230, 255, 263, 268, 280, 311, 314, 319, 320, 323, 336, 340, 360, 374, 393, 400, 404, 417, 428, 635, 652, 652, 660, 668, 712, 737, 774, 785, 812, 921, 929], "ζ = 1/2*": [42, 50, 52, 54, 55, 57, 63, 64, 68, 72, 76, 82, 83, 85, 86, 91, 93, 95, 97, 98, 105, 105, 106, 119, 120, 122, 127, 140, 147, 148, 150, 152, 170, 176, 187, 197, 226, 231, 236, 236, 236, 244, 247, 253, 254, 257, 272, 273, 320, 323, 338, 339, 344, 344, 371, 379, 416, 421, 427, 439, 647, 655, 659, 664, 671, 676, 701, 703, 876, 880, 884, 887], "ζ = 1": [-63, -55, -26, -21, 50, 51, 56, 66, 66, 74, 74, 75, 77, 78, 85, 88, 91, 93, 93, 93, 96, 107, 109, 114, 115, 115, 117, 130, 132, 134, 153, 157, 157, 165, 171, 176, 178, 183, 198, 198, 215, 227, 252, 254, 257, 274, 294, 302, 304, 322, 337, 343, 349, 351, 377, 378, 398, 405, 409, 436, 655, 656, 671, 674, 696, 712, 712, 730, 790, 791, 920, 926]}, "(0, ζ, 0)": {"ζ = 0": [-78, -60, 0, 0, 0, 20, 25, 40, 46, 50, 55, 59, 65, 71, 73, 79, 80, 89, 97, 99, 102, 108, 110, 111, 112, 115, 117, 122, 148, 156, 156, 159, 161, 161, 176, 176, 185, 194, 200, 220, 221, 229, 255, 263, 275, 280, 293, 311, 314, 319, 323, 336, 342, 360, 374, 393, 400, 404, 417, 437, 635, 652, 652, 660, 712, 712, 737, 769, 774, 787, 921, 929], "ζ = 1/2*": [-69, -56, -21, -7, 28, 39, 52, 57, 62, 65, 67, 69, 70, 71, 76, 76, 84, 91, 93, 95, 99, 103, 104, 111, 111, 116, 121, 122, 144, 148, 153, 156, 157, 170, 173, 179, 180, 188, 198, 210, 222, 224, 253, 256, 270, 277, 293, 307, 309, 321, 331, 338, 350, 356, 373, 384, 399, 405, 417, 432, 643, 653, 656, 668, 710, 714, 720, 745, 785, 792, 921, 927], "ζ = 1": [-63, -55, -26, -21, 50, 51, 56, 66, 66, 74, 74, 75, 77, 78, 85, 88, 91, 93, 93, 93, 96, 107, 109, 114, 115, 115, 117, 130, 132, 134, 153, 157, 157, 165, 171, 176, 178, 183, 198, 198, 215, 227, 252, 254, 257, 274, 294, 302, 304, 322, 337, 343, 349, 351, 377, 378, 398, 405, 409, 436, 655, 656, 671, 674, 696, 712, 712, 730, 790, 791, 920, 926]}, "(0, 0, ζ)": {"ζ = 0": [-78, -60, 0, 0, 0, 20, 25, 40, 46, 50, 56, 59, 65, 71, 73, 79, 86, 88, 97, 99, 102, 108, 110, 111, 112, 115, 117, 122, 131, 148, 156, 159, 161, 176, 176, 185, 194, 200, 200, 201, 220, 229, 255, 263, 268, 280, 293, 311, 314, 319, 336, 340, 341, 360, 374, 393, 400, 404, 417, 428, 635, 652, 652, 668, 712, 712, 737, 765, 774, 785, 928, 929], "ζ = 1/4*": [-77, -64, 12, 14, 24, 30, 30, 40, 44, 48, 50, 62, 70, 74, 75, 77, 86, 88, 96, 98, 98, 104, 105, 108, 109, 110, 120, 127, 133, 145, 157, 165, 165, 168, 182, 185, 190, 200, 201, 208, 213, 228, 257, 264, 268, 278, 296, 308, 315, 319, 338, 340, 340, 356, 377, 389, 400, 404, 420, 427, 638, 650, 654, 665, 712, 712, 741, 759, 778, 784, 929, 929], "ζ = 1/2": [-71, -71, 19, 19, 28, 28, 39, 39, 50, 50, 58, 58, 67, 67, 83, 83, 89, 89, 90, 90, 99, 99, 103, 103, 108, 108, 125, 125, 140, 140, 161, 161, 171, 171, 181, 181, 198, 198, 201, 201, 221, 221, 261, 261, 273, 273, 302, 302, 317, 317, 339, 339, 347, 347, 383, 383, 402, 402, 424, 424, 644, 644, 658, 658, 712, 712, 750, 750, 782, 782, 929, 929]}}, "density_of_states": {"bin_width_cm-1": 50, "percent_of_modes": [5, 22, 15, 9, 8, 6, 8, 4, 6, 0, 0, 0, 2, 7, 3, 1, 1, 2, 2], "percent_imaginary": 1.6}, "mean_frequency_cm-1": null, "zero_point_energy_meV_per_atom": null, "vibrational_entropy_J_per_K_mol_atoms": null, "isochoric_heat_capacity_J_per_K_mol_atoms": null}, "structure": {"cell": {"a": 6.17, "b": 11.899, "c": 13.262}, "sites": [["Ba", "8f", 0, 0.0532, 0.142], ["Ba", "8f", 0, 0.1346, 0.5781], ["Nb", "8f", 0, 0.2486, 0.3356], ["N", "8e", 0.25, 0.2889, 0.25], ["N", "8f", 0, 0.0914, 0.3686], ["N", "8f", 0, 0.1587, 0.953]], "relaxed_in": "r²SCAN", "starting_structure": "a guess, made by putting other elements into another crystal's structure, and relaxing or resizing it with learned potentials"}, "ground_state": {"method": "r²SCAN", "program": "our DFT code", "energy_above_hull_meV_per_atom": 6, "magnetic_order": "none"}, "notes_on_the_results": {"notes": ["There are imaginary modes at 4 of the 6 wavevectors that were calculated. The lowest calculated mode is 78i cm⁻¹ at Γ. It has 82% of its kinetic energy on N and 11% on Nb. N moves furthest. So the crystal would distort at 0 K, unless zero-point motion prevents it. Heat can make such a structure stable, which harmonic phonons can't show.", "The optical frequencies at Γ are without the shift of the longitudinal modes, which takes none above the highest.", "The sums over the modes don't count as values, since they need every mode to be real. With every imaginary mode, which is 1.6% of all, taken as a real one of the same size, the sums over the zone give a mean frequency of 276 cm⁻¹, a zero-point energy of 51.3 meV per atom, and at 298 K an entropy of 29.9 and a heat capacity of 20.7 J/(K·mol of atoms). The lowest gap in the spectrum runs from 439 to 635 cm⁻¹.", "The remaining notes are on the crystal's structure and ground state.", "The crystal lies 6 meV per atom above another structure of this formula, one from the Materials Project in space group C2/c."]}, "run_times": {"this_property": ["Our DFT code, r²SCAN single point, 97 runs: from 15 s (24 atoms, 64 k-points) to 2.1 min (48 atoms, 32 k-points) on 16 vCPUs (Intel Xeon), summing to 85 min.", "Our DFT code, r²SCAN DFPT permittivity and Born charges with their ground state (24 atoms, 30 k-points, further k-points of its own for the field's response): 35 s on 16 vCPUs (Intel Xeon).", "phonopy, phonon spectrum and thermal properties from given force constants (24 atoms): 8 s on 4 vCPUs (AMD EPYC).", "phonopy, phonon density of states from given force constants (24 atoms): 3 s on 4 vCPUs (AMD EPYC).", "phonopy, phonon dispersion from given force constants (24 atoms): 2 s on 4 vCPUs (AMD EPYC).", "Together these used 23 vCPU-hours."]}}